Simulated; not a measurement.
{"formula": "La2YRhO6", "space_group": "P2_1/c", "property": "elastic stiffness", "method": {"name": "r²SCAN, from the stresses under strains of about 1% with the atoms relaxed, at 0 K", "program": "dft", "known_error": "In our tests of r²SCAN on semiconductors and insulators without moments, the bulk modulus was typically 6% from the measured one (167 crystals), and the shear modulus 4%, mostly too high (57)."}, "notes": ["The constants are the independent ones, in Voigt's notation, with x along a and y in the plane of a and b.", "The first three moduli are a polycrystal's, as Hill's means of Reuss's and Voigt's bounds, and they give the sound speeds and the Debye temperature. The hydrostatic bulk modulus is a single crystal's, in the limit of zero pressure. The minimum conductivity is Cahill's estimate of what vibrations alone would carry in the same solid fully disordered, at high temperature, and isn't the crystal's.", "An elastically stable crystal can still have unstable vibrations.", "The remaining notes are on the crystal's structure and ground state.", "In our tests on compounds of Rh, Ir, Pd, Pt or Au with oxygen or a halogen, the gap in r²SCAN was typically 30 to 50% narrower than HSE06's, which may itself be too wide."], "structure": {"cell": {"a": 5.712, "b": 5.904, "c": 9.88, "beta": 124.25}, "sites": [["La", "4e", 0.2673, 0.0536, 0.7509], ["Y", "2a", 0, 0, 0], ["Rh", "2d", 0.5, 0, 0.5], ["O", "4e", 0.1536, 0.0382, 0.2612], ["O", "4e", 0.2649, 0.6949, 0.0554], ["O", "4e", 0.3678, 0.2098, 0.0563]], "relaxed_in": "r²SCAN", "starting_structure": "a calculated one from the Alexandria database"}, "values": {"bulk_modulus_GPa": 169, "shear_modulus_GPa": 62.2, "young_modulus_GPa": 166, "poisson_ratio": 0.34, "elastically_stable": true, "elastic_constants_GPa": {"C11": 244, "C12": 164, "C13": 110, "C22": 241, "C23": 107, "C33": 275, "C44": 61.5, "C55": 44.7, "C66": 97.9, "C15": -4.9, "C25": -0.8, "C35": 2.2, "C46": 5.0}, "density_g_per_cm3": 6.82, "hydrostatic_bulk_modulus_GPa": 169, "bulk_modulus_bounds_GPa": [169, 169], "shear_modulus_bounds_GPa": [58.2, 66.2], "universal_anisotropy_index": 0.69, "bulk_over_shear_modulus": 2.72, "young_moduli_along_x_y_z_GPa": [127, 127, 217], "linear_compressibilities_along_x_y_z_per_TPa": [1.82, 1.96, 2.15], "longitudinal_sound_speed_km_per_s": 6.08, "transverse_sound_speed_km_per_s": 3.02, "mean_sound_speed_km_per_s": 3.39, "debye_temperature_K": 421, "minimum_lattice_thermal_conductivity_W_per_m_K": 1.2}, "ground_state": {"method": "r²SCAN", "program": "dft", "energy_above_hull_meV_per_atom": 32, "magnetic_order": "none"}, "run_times": {"this_property": ["r²SCAN relaxation in a fixed cell for the elastic constants, 9 runs (20 atoms, 72 k-points): from 11 s (2 steps) to 29 s (5 steps) on 16 vCPUs (AMD EPYC), summing to 2.9 min."]}}